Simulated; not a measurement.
{"formula": "InVO4", "space_group": "Cmcm", "property": "an insulator's band gap by Slater's half-occupation idea, a semilocal stand-in for GW", "method": {"name": "the DFT-1/2 method, starting from the crystal as relaxed in r²SCAN", "program": "VASP 6.6.1; Quantum ESPRESSO 7.5 for the free atoms' tabulated potentials", "run_in": "PBEsol-1/2", "in_general": "Ferreira, Marques and Teles's method (2008) adds to PBEsol the change in an atom's potential on losing half an electron, cut off to give the widest gap. It is self-consistent, without spin–orbit coupling. Quantum ESPRESSO's atomic code gives that change in the potential, and VASP the levels. Our own scripts trim the change, add it to the PAW data, choose the shells and radii, and find the band edges.", "caveats": ["Its base functional and its rule for d shells were kept here partly because the alternatives overshot measured gaps further, and this crystal may have been among those compared."]}, "structure": {"cell": {"a": 5.745, "b": 8.523, "c": 6.645}, "sites": [["In", "4a", 0, 0, 0], ["V", "4c", 0, 0.3599, 0.25], ["O", "8f", 0, 0.248, 0.0458], ["O", "8g", 0.2431, 0.9752, 0.25]], "relaxed_in": "r²SCAN", "starting_structure": "a measured one from the Crystallography Open Database"}, "values": {"band_gap_in_PBEsol-1/2_in_eV": 4.27, "excess_of_the_least_direct_gap_over_the_band_gap_in_PBEsol-1/2_in_eV": 0}, "notes_on_the_results": {"notes": ["Band gap in PBEsol-1/2, by VASP, on the structure that r²SCAN gave: 4.27 eV, direct, at the zone-boundary point k = (0, 1, 0). Here k is in the reciprocal axes of the conventional cell.", "In plain PBEsol, the valence top's projection on the atoms' orbitals is 95% O p. Half an electron was taken from O 2p.", "The radius was scanned on a coarser k-mesh, where plain PBEsol gives a gap of 3.13 eV. With O 2p's potential cut off at 1.24, 1.45 and 1.70 Å, the gap is 4.21, 4.24 and 3.89 eV, so 1.36 Å was taken, at the peak of a curve through those.", "With the correction, the projection is 91% O p at the valence top, and 71% V d, 13% In s and 11% O p at the conduction bottom.", "Band gap in r²SCAN itself, by our DFT code in the ground state: 3.60 eV, direct, at the zone-boundary point k = (0, 1, 0)."]}, "run_times": {"this_calculation": ["VASP, PBEsol-1/2 ground state and band-edge search, with the coarser runs that choose the correction (12 atoms, 60 k-points): 2.6 min on 16 vCPUs (Intel Xeon)."]}}